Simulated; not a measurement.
{"formula": "Ca2Fe2C3", "space_group": "C2/m", "property": "Mössbauer parameters", "of": {"nucleus": "57Fe"}, "method": {"name": "r²SCAN", "program": "dft", "known_error": "In our tests its isomer shifts missed 37 measured ones by 0.07 mm/s on average, and its splittings were typically a quarter off, but far more in FeSi, FeP and FeSe and where d orbitals are nearly degenerate."}, "notes": ["The parameters are for atoms at rest. Velocities are for the γ ray of 14.41 keV. The splitting has the sign of eQVzz, for the excited level's tabulated quadrupole moment Q of +160 mb (Stone, IAEA, INDC(NDS)-0833, 2021).", "The isomer shift is against α-iron, at room temperature, from the density at the nucleus by a straight line that is fitted to the measured shifts of 37 sites.", "The remaining notes are on the crystal's structure and ground state.", "r²SCAN puts the magnetic metals Cr, Fe and Co too low in energy beside many of their compounds, so one that has been made can seem unstable, most of all where that element is among its competing phases."], "structure": {"cell": {"a": 9.951, "b": 3.367, "c": 6.27, "beta": 123.58}, "sites": [["Ca", "4i", 0.431, 0, 0.6623], ["Fe", "4i", 0.1972, 0, 0.0784], ["C", "2a", 0, 0, 0], ["C", "4i", 0.2032, 0, 0.7745]], "relaxed_in": "r²SCAN", "starting_structure": "a calculated one from the Alexandria database"}, "values": {"sites": {"Fe": {"isomer_shift_mm_per_s": -0.34, "quadrupole_splitting_mm_per_s": -0.59, "Vzz_1e21_V_per_m2": -3.36, "asymmetry": 0.55, "Vzz_axis": "towards a neighbouring C"}}}, "ground_state": {"method": "r²SCAN", "program": "dft", "energy_above_hull_meV_per_atom": 200, "magnetic_order": "none"}, "notes_on_the_results": {"notes": ["By Löwdin's projections, Fe's d orbitals hold 6.78 electrons, and dxy + dx²−y² − (dxz + dyz)/2 − dz² is −0.13, with z along the axis of Vzz. These counts move charge from anions to cations, so they compare only between sites with like neighbours, and to about 0.03 electron. A positive imbalance makes Vzz more positive, but uneven p orbitals, which aren't counted, often outweigh it."]}, "run_times": {"this_property": ["r²SCAN single point with electric field gradients, 2 runs (7 atoms): 10 s (2,304 k-points) and 21 s (4,719 k-points) on 16 vCPUs (AMD EPYC).", "r²SCAN single point (7 atoms, 1,080 k-points): 8 s on 16 vCPUs (AMD EPYC).", "Together these used 10 vCPU-minutes."]}}